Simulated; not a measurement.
{"formula": "MnV4O12", "space_group": "C2", "property": "magnetic ground state among collinear orders", "method": {"name": "r²SCAN+U (U = 1.7 eV on Mn and 1 eV on V)", "program": "dft", "known_error": "On oxides and halides with a U in our tests, it told rightly whether a magnet has a net moment or is an antiferromagnet in 158 of 184, missed measured ordered moments by 0.3 μB on average, and gave an order to 10 of 11 that really have none. Its competing phases and elements may have used any of our builds. Put on one zero, their energies agreed within 0.13 meV per atom in nine of ten, but about one magnetic run in fifty ended in another state."}, "notes": ["The moments are spins alone, and a site's is that within a sphere whose radius is about 0.4 of its atom's shortest bond.", "In our tests on oxides, the gap in r²SCAN with a U missed measured ones by 0.5 eV on average, and was about as often too wide as too narrow."], "caution": "Some of these results are doubtful; see the notes after them.", "structure": {"cell": {"a": 9.809, "b": 8.482, "c": 5.883, "beta": 109.69}, "sites": [["Mn", "2a", 0, 0.0056, 0], ["V", "4c", 0.1993, 0.6686, 0.983], ["V", "4c", 0.2201, 0.4902, 0.5095], ["O", "4c", 0.0997, 0.0054, 0.3308], ["O", "4c", 0.1208, 0.1702, 0.9538], ["O", "4c", 0.1307, 0.5763, 0.7022], ["O", "4c", 0.1318, 0.8544, 0.9602], ["O", "4c", 0.156, 0.5621, 0.2002], ["O", "4c", 0.1826, 0.3075, 0.4928]], "relaxed_in": "r²SCAN+U (U = 1.7 eV on Mn and 1 eV on V)", "starting_structure": "a calculated one from the Materials Project"}, "values": {"magnetic_order": "antiferromagnetic", "kind_of_order_is_decided_in_this_method": true, "net_moment_μB_per_formula_unit": 0.0, "site_moments_μB": {"Mn": [2.51, -2.51]}, "list_of_orders": [{"order": "the ground state's order (spins opposed in none of the Mn–Mn pairs at 5.88 Å and all at 6.48 Å)", "energy_meV_per_magnetic_atom": -1.0}, {"order": "spins opposed in all of the Mn–Mn pairs at 5.88 Å and all at 6.48 Å", "energy_meV_per_magnetic_atom": -0.7}, {"order": "spins opposed in none of the Mn–Mn pairs at 5.88 Å and half at 6.48 Å", "energy_meV_per_magnetic_atom": -0.5}, {"order": "spins opposed in all of the Mn–Mn pairs at 5.88 Å and half at 6.48 Å", "energy_meV_per_magnetic_atom": -0.3}, {"order": "parallel spins", "energy_meV_per_magnetic_atom": 0}]}, "ground_state": {"method": "r²SCAN+U", "program": "dft", "energy_above_hull_meV_per_atom": 66}, "notes_on_the_results": {"notes": ["By their coarse meshes of k-points, the list's energies can be several meV off.", "Spins are parallel out to 5.88 Å, and opposed in all of the Mn–Mn pairs at 6.48 Å and in all at 7.56 Å. The spins form alternating (100) layers, 4.6 Å apart.", "This is the lowest state found from seven collinear starts. The list's distances and energies, per Mn, are from rougher runs with fewer k-points, on the structure relaxed from parallel spins. With the full k-points, and relaxed only where that promised a gain, this state lies 1.0 meV per Mn below parallel spins. Relaxing this order promised next to no gain, so its structure is the one to which the parallel start relaxed. The list leaves out further states, from +0.1 up."]}}